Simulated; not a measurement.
{"formula": "RbCaCrCl6", "space_group": "P-31c", "property": "refractive index and optical absorption", "method": {"name": "r²SCAN+U+rVV10 by independent particles, moved to HSE06's gap, without excitons, local fields, phonons or spin–orbit coupling", "program": "dft", "known_error": "We have no test on magnets, and in our tests on 54 other crystals with direct gaps over 1.2 eV, it missed the refractive index measured below the gap by 3% on average."}, "notes": ["In a magnet one shift for all transitions is crude, and those within an ion's own shell, which colour many such crystals, are missing.", "The onsets share the error of HSE06's gap. In our tests on 44 magnetic insulators of 3d metals, HSE06 missed the measured gap, mostly an edge of absorption, by 0.7 eV on average, and was usually too wide.", "Coordinates of k are in the reciprocal axes of the conventional cell.", "The remaining notes are on the crystal's structure and ground state.", "In our tests on five chlorides and bromides, the gap in r²SCAN with a U was up to 1.5 eV too narrow.", "r²SCAN+U+rVV10 can choose the wrong magnetic order, or give one to a crystal that really has none."], "caution": "The crystal's structure or ground state is in some doubt; see the notes after the results.", "values": {"refractive_index_at_long_wavelengths": 1.67, "electronic_permittivity": 2.8, "refractive_index_at_589_nm": 1.7, "refractive_index_at_589_nm_by_polarisation": {"across c": 1.71, "along c": 1.69}, "birefringence_at_long_wavelengths": 0.014, "birefringence_at_589_nm": 0.016, "abbe_number": 30, "onset_of_direct_absorption_at_1_per_μm_eV": 4.36, "onset_above_band_gap_eV": 0.02, "onset_of_direct_absorption_at_10_per_μm_eV": 5.05, "direct_absorption_at_589_nm_per_μm": 0, "efficiency_of_an_ideal_solar_cell_0.5_μm_thick_by_direct_absorption_percent": 0.0}, "structure": {"cell": {"a": 6.674, "c": 13.918}, "sites": [["Rb", "2b", 0, 0, 0], ["Ca", "2c", "1/3", "2/3", 0.25], ["Cr", "2d", "2/3", "1/3", 0.25], ["Cl", "12i", 0.0397, 0.3865, 0.6501]], "relaxed_in": "r²SCAN+U+rVV10 (U = 1 eV on Cr)", "starting_structure": "a calculated one from the Alexandria database"}, "ground_state": {"method": "r²SCAN+U+rVV10", "program": "dft", "energy_above_hull_meV_per_atom": 45, "magnetic_order": "ferromagnetic", "kind_of_order_is_decided_in_this_method": false}, "notes_on_the_results": {"notes": ["Every transition is moved up by 1.26 eV, which makes the least direct gap 4.34 eV, as in HSE06. That is also its band gap, to within 0.02 eV.", "The transition across r²SCAN+U+rVV10's least direct gap, at a point near k = (0.6, −0.28, 0.41), is weak: its Kane energy 2|p|²/m is 0.02 eV, as a mean over polarisations (0.00 across c and 0.06 along c). Several states lie at each end, and the Kane energy is summed over those at one end. The first transition at that point whose mean Kane energy is 1 eV or more lies 2.15 eV higher.", "The polarisations' onsets lie close together: their spread, from where one reaches 1 per μm to where all do, is 0.03 eV.", "Up to 11 eV, the mean ε₂, smoothed by 0.1 eV, has peaks of 1.9 at 5.2 eV, 5.3 at 6.6 eV and 2.4 at 8.3 eV.", "The remaining notes are on the crystal's structure and ground state.", "The magnetic order is undecided, since the lowest states are too close to rank with confidence."]}, "run_times": {"this_property": ["HSE06 single point with band energies (18 atoms, 12 k-points, bands at 4 k-points, spin-polarised): 40 s on 16 vCPUs (AMD EPYC).", "r²SCAN+U+rVV10 single point with independent-particle optics (18 atoms, 75 k-points, 192 bands, k·p interpolation between the k-points, spin-polarised): 52 s on 16 vCPUs (Intel Xeon).", "r²SCAN+U+rVV10 single point with independent-particle optics (18 atoms, 75 k-points, 1 k-point for the optics, 60 empty bands, spin-polarised): 29 s on 16 vCPUs (AMD EPYC).", "Together these used 32 vCPU-minutes."]}}